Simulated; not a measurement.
{"formula": "Ce3CuSnS7", "space_group": "P6_3", "property": "orbital make-up of the electronic states", "method": {"name": "r²SCAN, with Löwdin's projections of the states", "program": "our DFT code", "known_error": "In our tests on 61 crystals, our DFT code and VASP agreed within 0.05 eV on a centre and 1 point on a share nine times in ten, but another choice of orbitals often changes a share by 10 to 60% of itself, and typically moves a centre by 0.1 eV, or by 0.3 for an early metal's d and 0.7 for a metal's p."}, "notes": ["Our DFT code projects the states on free atoms' orbitals, made orthogonal by Löwdin's method, and our own script averages over energy, so counts and shares are approximate.", "A shell's centre is the mean energy of the middle 80% of its filled states, over all its element's atoms, and its marks are the means around their 10% and 90% points. Its count includes its share of the bonds, so a formally empty shell has one too.", "Energies are from the valence-band top, and states are counted down to −12 eV, or −17 for Ce 5d, Sn 5s, Sn 5p and S 3p. A shell may have gaps between its marks, so its centre is a mean and needn't be a level. Weight in a distant band can pull a mark far out, and the centre too.", "The shares of the highest filled and the lowest empty state are means over any states that are degenerate with them. Those within 0.3 eV can differ, since a flatter band nearby can outweigh that state.", "The rest of the states lies in shells that aren't named, such as most elements' outer s, or in no orbital, as between the atoms. Most metals' empty p shells aren't projected on, so their neighbours' counts and shares take in part of that weight.", "The d shell of Ce is wide enough to take in part of the neighbours' states, so its weight in the filled states can be too high.", "These states are calculated without spin–orbit coupling, which would split Ce 4f and Sn 5p.", "The remaining notes are on the crystal's structure and ground state.", "r²SCAN leaves the 4f electron of trivalent Ce at the Fermi level, which can make an insulator a metal. A partly filled 4f shell has several states in r²SCAN, and a calculation can end in one that is up to 0.1 eV per atom above the lowest.", "r²SCAN can choose the wrong magnetic order, or give one to a crystal that really has none."], "caution": "The crystal's structure or ground state is in some doubt; see the notes after the results.", "structure": {"cell": {"a": 10.198, "c": 6.165}, "sites": [["Ce", "6c", 0.1392, 0.3579, 0], ["Cu", "2a", 0, 0, 0.0661], ["Sn", "2b", "1/3", "2/3", 0.4273], ["S", "2b", "1/3", "2/3", 0.8114], ["S", "6c", 0.089, 0.5713, 0.261], ["S", "6c", 0.0998, 0.2509, 0.5462]], "relaxed_in": "r²SCAN", "starting_structure": "a calculated one from the Materials Project"}, "values": {"filled_shells": {"Ce 5d": {"electrons_per_atom": 1.7, "centre_eV": null, "lower_mark_eV": null, "upper_mark_eV": -1.8}, "Ce 4f": {"electrons_per_atom": 1.2, "centre_eV": -0.24, "lower_mark_eV": -2.4, "upper_mark_eV": 0.0}, "Cu 3d": {"electrons_per_atom": 9.7, "centre_eV": -2.5, "lower_mark_eV": -4.1, "upper_mark_eV": -1.3}, "Sn 5s": {"electrons_per_atom": 1.1, "centre_eV": -9.44, "lower_mark_eV": -14.3, "upper_mark_eV": -6.5}, "Sn 5p": {"electrons_per_atom": 1.9, "centre_eV": null, "lower_mark_eV": null, "upper_mark_eV": -3.3}, "S 3p": {"electrons_per_atom": 4.7, "centre_eV": -3.32, "lower_mark_eV": -5.1, "upper_mark_eV": -1.7}}, "shares_within_0.3_eV_of_the_valence_band_top_percent": {"Ce 4f": 97, "S 3p": 1, "Ce 5d": 1}, "shares_within_0.3_eV_of_the_conduction_band_bottom_percent": {"Ce 4f": 94, "Ce 5d": 3, "S 3p": 2, "Sn 5s": 1, "the rest": 1}, "shares_of_the_highest_filled_state_percent": {"Ce 4f": 97, "S 3p": 2}, "shares_of_the_lowest_empty_state_percent": {"Ce 4f": 72, "Sn 5s": 9, "S 3p": 8, "Ce 5d": 6, "Sn 5p": 1, "the rest": 4}, "other_spins_edge_below_the_valence_band_top_eV": 0.95, "other_spins_edge_above_the_conduction_band_bottom_eV": 0.26, "top_and_bottom_have_opposite_spins": false}, "ground_state": {"method": "r²SCAN", "program": "our DFT code", "energy_above_hull_meV_per_atom": 0, "magnetic_order": "ferromagnetic", "kind_of_order_is_decided_in_this_method": false}, "notes_on_the_results": {"notes": ["Part of Ce 5d lies far down, among the s bands, which pull its lower mark down to −12.6 eV, and can pull its centre too, which comes out at −4.42 eV, so neither is given as a value.", "Part of Sn 5p lies far down, among the s bands, which pull its lower mark down to −13.3 eV, and can pull its centre too, which comes out at −6.85 eV, so neither is given as a value.", "The remaining notes are on the crystal's structure and ground state.", "The magnetic order is undecided, since the lowest states are too close to rank with confidence.", "Beside the open 4f shell of trivalent Ce, the gap in r²SCAN usually opens at the 4f levels, and one of this size was typically a third of HSE06's in our tests."]}, "run_times": {"this_property": ["Our DFT code, r²SCAN single point with density of states (24 atoms, 80 k-points, 441-point k-mesh for the density of states, spin-polarised): 11 min on 16 vCPUs (AMD EPYC)."]}}